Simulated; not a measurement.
{"formula": "MgGa2SnN4", "space_group": "I-42m", "property": "quasiparticle band gap", "method": {"name": "G₀W₀ from r²SCAN, without phonons or spin–orbit coupling, but for the values that name the coupling", "program": "dft", "known_error": "In our tests on 16 semiconductors with heavy atoms, none an oxide, G₀W₀ from r²SCAN missed the measured band gap by 0.2 eV on average without spin–orbit coupling, and by 0.13 with it."}, "notes": ["For the gap with spin–orbit coupling, each band edge is moved as the coupling moves it in r²SCAN.", "Excitons absorb light below this gap: by some tens of meV in a covalent semiconductor, by up to several tenths of an eV in an oxide, and by 1 to 4 eV where molecular ions or separate groups, such as NO₂⁻ or VO₄³⁻, hold them.", "The DFT code gives the quasiparticle levels, and our own scripts extrapolate them in plane waves and k-points and interpolate them onto a denser mesh of k-points."], "values": {"band_gap_eV": 2.62, "gap_type": "direct", "valence_top_at": "Γ", "conduction_bottom_at": "Γ", "least_direct_gap_eV": 2.62, "numerical_error_eV": 0.06, "quasiparticle_weight_at_valence_top": 0.77, "quasiparticle_weight_at_conduction_bottom": 0.81, "gap_between_the_same_states_in_r²SCAN_eV": 1.65, "gap_between_the_same_states_with_bare_exchange_eV": 8.6, "band_gap_with_spin_orbit_eV": 2.62, "least_direct_gap_with_spin_orbit_eV": 2.62}, "structure": {"cell": {"a": 4.642, "c": 9.333}, "sites": [["Mg", "2a", 0, 0, 0], ["Ga", "4d", 0, 0.5, 0.25], ["Sn", "2b", 0, 0, 0.5], ["N", "8i", 0.2499, 0.2499, 0.1336]], "relaxed_in": "r²SCAN", "starting_structure": "a calculated one from the Alexandria database"}, "ground_state": {"method": "r²SCAN", "program": "dft", "energy_above_hull_meV_per_atom": 44, "band_gap_eV": 1.65, "band_gap_with_spin_orbit_eV": 1.65, "magnetic_order": "none"}, "notes_on_the_results": {"notes": ["On 147 k-points, with the screening and the empty bands cut off at 100 eV, G₀W₀'s gap is an unconverged 2.39 eV. Extrapolating the mesh, from 75 and 147 points, changes that by +0.01 eV. Extrapolating the basis, by runs with harder PAW files and cutoffs of up to 400 eV on a coarser mesh, and by a remainder that is fitted to higher cutoffs in small cells, changes it by +0.22 eV. The numerical error is about ±0.06 eV, mostly from the basis.", "Spin–orbit coupling changes r²SCAN's gap by under 0.02 eV."]}, "run_times": {"this_property": ["G₀W₀@r²SCAN quasiparticle energies with their ground state, 5 runs (8 atoms): from 7 s (9 k-points, 263 bands, 100 eV screening cutoff) to 40 s (9 k-points, 1,004 bands, 260 eV screening cutoff) on 4 vCPUs (AMD EPYC), summing to 94 s.", "G₀W₀@r²SCAN quasiparticle energies with their ground state, 2 runs (8 atoms): 12 s (147 k-points, 263 bands, 100 eV screening cutoff) and 43 s (9 k-points, 1,874 bands, 400 eV screening cutoff) on 16 vCPUs (AMD EPYC).", "r²SCAN single point with band energies (8 atoms, 5×5×5 k-mesh, bands at 26 k-points): 4 s on 4 vCPUs (AMD EPYC 9R45).", "r²SCAN+SOC single point with band energies (8 atoms, 5×5×5 k-mesh, with a search for the band edges over many further k-points): 12 s on 4 vCPUs (Intel Xeon 6975P-C).", "Together these used 22 vCPU-minutes."]}}